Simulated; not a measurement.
{"formula": "HfTi", "space_group": "Cmcm", "property": "Bader charges", "method": {"name": "r²SCAN, with Bader's analysis of the density", "program": "our DFT code", "known_error": "In our tests on over 100 crystals, our DFT code's and VASP's mean charges of an element differed by 0.01 e in the median, and by about 0.3 e at most, in perchlorates, where our DFT code's match a calculation with all the electrons."}, "notes": ["A Bader charge is not an oxidation state: in a salt it's usually smaller, and in an alloy it also counts how the atoms share the space.", "Our own script averages the atoms' charges, and gives any maximum of the density on a bond between two like atoms of a non-metal or metalloid to those atoms.", "Electrons between the atoms, as in an electride, count as an atom's unless the density has a maximum there.", "The values leave out spin–orbit coupling."], "caution": "The crystal's structure or ground state is in some doubt; see the notes after the results.", "values": {"mean_charges_e": {"Hf": 0.04, "Ti": -0.04}, "mean_basin_volumes_Å3": {"Hf": 21.9, "Ti": 17.8}}, "structure": {"cell": {"a": 3.024, "b": 11.157, "c": 4.709}, "sites": [["Hf", "4c", 0, 0.1749, 0.25], ["Ti", "4c", 0, 0.4379, 0.25]], "relaxed_in": "r²SCAN", "starting_structure": "a calculated one from the Alexandria database"}, "ground_state": {"method": "r²SCAN", "program": "our DFT code", "energy_above_hull_meV_per_atom": 33, "magnetic_order": "ferromagnetic", "kind_of_order_is_decided_in_this_method": false}, "notes_on_the_results": {"notes": ["The remaining notes are on the crystal's structure and ground state.", "Learned potentials relaxed some other structures of this formula and put them higher, and DFT didn't calculate them, so one may still be lower.", "The magnetic order is undecided, since the lowest states are too close to rank with confidence. DFT often gives a metal weak moments that the real one lacks, so this one's may not be real."]}, "run_times": {"this_property": ["Our DFT code, r²SCAN single point with Bader charges (4 atoms, 2,520 k-points, spin-polarised): 53 s on 16 vCPUs (AMD EPYC)."]}}